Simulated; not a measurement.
{"formula": "Co2FeF6", "space_group": "P4_2/mnm", "property": "orbital make-up of the electronic states", "method": {"name": "r²SCAN+U (U = 2.3 eV on Co and 2.5 eV on Fe), with Löwdin's projections of the states", "program": "our DFT code", "known_error": "In our tests on eleven compounds of Cr to Ni, VASP's U, which acts on other orbitals than our DFT code's, gave the d states 1 to 9 points more of the valence edge, in one made the lowest empty state another band's, and moved the d states' centre up by up to 0.4 eV and the anion's p down by up to 0.6 in the five where those were compared, while another choice of orbitals often changes a share by 10 to 60% of itself."}, "notes": ["Our DFT code projects the states on free atoms' orbitals, made orthogonal by Löwdin's method, and our own script averages over energy, so counts and shares are approximate.", "A shell's centre is the mean energy of the middle 80% of its filled states, over all its element's atoms, and its marks are the means around their 10% and 90% points. Its count includes its share of the bonds, so a formally empty shell has one too.", "What a shell has below the lowest energy that is counted, as in the 2s bands of N, O and F, is left out, so its count can be short.", "Energies are from the valence-band top, and states are counted down to −12 eV. A shell may have gaps between its marks, so its centre is a mean and needn't be a level. Weight in a distant band can pull a mark far out, and the centre too.", "The U lowers the filled states of the shell that it acts on and raises the empty ones, so these figures depend on its size.", "The shares of the highest filled and the lowest empty state are means over any states that are degenerate with them. Those within 0.3 eV can differ, since a flatter band nearby can outweigh that state.", "The rest of the states lies in shells that aren't named, such as most elements' outer s, or in no orbital, as between the atoms. Most metals' empty p shells aren't projected on, so their neighbours' counts and shares take in part of that weight.", "The remaining notes are on the crystal's structure and ground state.", "In our tests on five chlorides and bromides, the gap in r²SCAN with a U was up to 1.5 eV too narrow. We have tested no fluoride, whose gap may be several eV too narrow.", "r²SCAN+U can choose the wrong magnetic order, or give one to a crystal that really has none."], "caution": "The crystal's structure or ground state is in some doubt; see the notes after the results.", "structure": {"cell": {"a": 4.693, "c": 9.689}, "sites": [["Co", "4e", 0, 0, 0.3332], ["Fe", "2a", 0, 0, 0], ["F", "4f", 0.3043, 0.3043, 0], ["F", "8j", 0.3024, 0.3024, 0.3305]], "relaxed_in": "r²SCAN+U (U = 2.3 eV on Co and 2.5 eV on Fe)", "starting_structure": "a guess, made by putting other elements into another crystal's structure, and relaxing or resizing it with learned potentials"}, "values": {"filled_shells": {"Co 3d": {"electrons_per_atom": 7.1, "centre_eV": -3.43, "lower_mark_eV": -6.7, "upper_mark_eV": -1.4}, "Fe 3d": {"electrons_per_atom": 6.1, "centre_eV": -3.22, "lower_mark_eV": -6.6, "upper_mark_eV": -0.2}, "F 2p": {"electrons_per_atom": 5.7, "centre_eV": -5.48, "lower_mark_eV": -7.2, "upper_mark_eV": -3.3}}, "shares_within_0.3_eV_of_the_valence_band_top_percent": {"Fe 3d": 94, "F 2p": 4, "Co 3d": 1, "the rest": 1}, "shares_within_0.3_eV_of_the_conduction_band_bottom_percent": {"Co 3d": 96, "F 2p": 3}, "shares_of_the_highest_filled_state_percent": {"Fe 3d": 93, "F 2p": 5, "Co 3d": 1, "the rest": 1}, "shares_of_the_lowest_empty_state_percent": {"Co 3d": 97, "F 2p": 2}}, "ground_state": {"method": "r²SCAN+U", "program": "our DFT code", "energy_above_hull_meV_per_atom": 2, "magnetic_order": "antiferromagnetic"}, "notes_on_the_results": {"notes": ["The remaining notes are on the crystal's structure and ground state.", "The electrons with a U may settle in several states, and this is the lowest that a search found in this cell."]}, "run_times": {"this_property": ["Our DFT code, r²SCAN+U single point with density of states (18 atoms, 108 k-points, 864-point k-mesh for the density of states, spin-polarised): 52 s on 16 vCPUs (AMD EPYC)."]}}